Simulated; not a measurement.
{"property": "migration barrier, by several methods", "host": "BN", "host_structure": "zinc-blende", "defect": "interstitial Cu", "charge": 1, "unpaired_electrons": 0, "definition": "The highest point of the lowest path that was found on which the guest can travel without end in at least one direction, counted from the defect's lowest form (a form is a relaxed local minimum), at a fixed charge and spin. As for diffusion in equilibrium, the path needn't pass through that form, though a guest that starts there has to get out of it first. The guest may take a host atom's site while that atom stays beside it (within 3.3 Å for the lowest form, unless the path has a lower one, and about 4.7 Å on the way, or 0.3 Å more in the larger cell). It leaves out the energy to form the defect, and any trapping at others. That path is r²SCAN's, for travel in all three dimensions. A rough first look in r²SCAN tried the charges +2, +1 and 0. This one was taken as the lowest of those over part of the gap. It needn't be the stable one at a given Fermi level.", "in_every_method": "The structures are r²SCAN's, in fixed supercells on the host's r²SCAN lattice, and the other methods' values are at those. A method shares the doubts of those that it builds on. There is no zero-point, thermal or spin–orbit term, and the two functionals have no added dispersion term. The values are for supercells with no spin polarisation, and a state with opposite moments on two parts of the defect can be lower. A charged cell has a uniform background, and no correction, which would nearly cancel in a barrier.", "check_against_measurements": "Only the two functionals were set against measurements of anything like this defect. The search can miss a lower form or path, which no later method would mend, and a measured barrier can include trapping or be along a harder direction.", "methods": [{"method": "r²SCAN", "program": "dft", "how": "Plane-wave PAW DFT, on the host's r²SCAN lattice, with the supercell fixed and all atoms free. Forms were relaxed from many starts and joined by climbing-image elastic bands, in r²SCAN at 420 eV, in 128 sites with one mean-value k-point. The search then went on from its low forms and hops in 432 sites with the Γ point. In all it took 111 relaxations and 64 bands in r²SCAN. r²SCAN's barrier is from single points on the deciding structures, at 520 eV with one mean-value k-point. Those runs were made earlier, and aren't among the times below.", "known_error": "It missed 10 loosely measured barriers of interstitials, most in nitrides, by 0.43 eV on average (at worst 1.15 too low).", "barrier_eV": 0.52}, {"method": "HSE06", "program": "dft", "how": "r²SCAN's value, plus the change from r²SCAN to HSE06 in self-consistent single points, in 128 sites at 520 eV with one mean-value k-point.", "known_error": "With its own structures it did about as well as r²SCAN on those.", "barrier_eV": 0.45}, {"method": "RPA+ on r²SCAN's orbitals", "program": "dft", "how": "r²SCAN's value, plus the change from r²SCAN to exact exchange with random-phase correlation and a local short-range correction, evaluated once on r²SCAN's orbitals. That is for the whole cell of 128 sites at 500 eV, without the cores' correlation, at the one k-point (½, ½, 0).", "known_error": "It wasn't checked on this sort of defect, and was no nearer than r²SCAN to other guests' measured barriers. Another k-point moved its change by up to 0.24 eV in a test with a small gap, and by 0.03 or less in four others.", "barrier_eV": 0.41, "each_run_with_its_scf": ["15.3 minutes on 32 vCPUs, with 22 GiB", "14.3 minutes on 32 vCPUs, with 22 GiB"]}, {"method": "RPA+ on HSE06's orbitals", "program": "dft", "how": "HSE06's value, plus the change from HSE06 to exact exchange with random-phase correlation and a local short-range correction, evaluated once on HSE06's orbitals. That is for the whole cell of 128 sites at 500 eV, without the cores' correlation, at the one k-point (½, ½, 0).", "known_error": "It wasn't checked on this sort of defect, and was no nearer than r²SCAN to other guests' measured barriers. Other k-points moved its change by up to 0.05 eV in five hops in Si and Ge.", "barrier_eV": 0.37, "each_run_with_its_scf": ["13.5 minutes on 32 vCPUs, with 28 GiB", "18.1 minutes on 32 vCPUs, with 28 GiB"]}, {"method": "CCSD(T) embedded in RPA+", "program": "dft", "how": "The value in RPA+ on HSE06's orbitals, plus the change when coupled cluster with singles, doubles and perturbative triples replaces it for 58 electrons on and around 1 Cu, 4 B and 5 N, in the same cell and at the same k-point. It keeps about 8 to 11 virtual natural orbitals for each occupied one, with an MP2 correction for more. The rest of the crystal stays in RPA+.", "known_error": "It wasn't checked on this sort of defect, and was no nearer than r²SCAN to other guests' measured barriers. A larger region or more virtual orbitals moved it by up to 0.03 eV in five simple closed-shell hops.", "barrier_eV": 0.42, "each_run_with_its_scf_and_rpa": ["41.3 minutes on 32 vCPUs, with 36 GiB", "39.1 minutes on 32 vCPUs, with 36 GiB"]}], "warnings_in_those_runs": {"correlation_precision": "With these settings, the correlated method runs partly below double precision."}, "structures": {"about": "r²SCAN's places in the smaller cell, in Å, of the atoms near the change, at the minimum and then at the saddle, where like atoms are paired by nearness. The saddle needn't lie beside the minimum, so the arrows needn't show a single hop, and an atom's periodic image may be nearer to the guest than the place that is shown. A star marks CCSD(T)'s region.", "unit_cell_ang": [[3.61, 0.0, 0.0], [0.0, 3.61, 0.0], [0.0, 0.0, 3.61]], "supercell_ang": [[0.0, 7.219, 7.219], [7.219, 0.0, 7.219], [7.219, 7.219, 0.0]], "atoms": ["Cu* 0.00 0.00 0.00 → 0.38 0.51 -0.13", "B* -0.71 1.64 0.33 → -0.78 1.67 0.31", "N* -1.59 0.63 -0.40 → -1.50 0.50 -0.48", "N* 0.65 0.37 1.59 → 0.61 0.28 1.59", "N* 0.40 -1.60 -0.63 → 0.47 -1.45 -0.45", "B* 1.64 -0.35 0.71 → 1.51 -0.62 0.63", "B* -0.33 -0.72 -1.64 → -0.48 -0.53 -1.46", "B* 1.35 1.34 -1.35 → 1.42 1.37 -1.46", "N* 0.42 2.29 -0.46 → 0.39 2.39 -0.48", "N* 2.31 0.45 -0.41 → 2.35 0.43 -0.45", "N 0.47 0.40 -2.30 → 0.46 0.44 -2.32", "N -1.33 -1.34 1.34 → -1.34 -1.35 1.35", "B -2.33 -0.42 0.47 → -2.29 -0.46 0.47", "B -0.40 -0.48 2.33 → -0.42 -0.50 2.31", "B -0.47 -2.34 0.41 → -0.45 -2.29 0.46", "B 1.41 1.38 2.33 → 1.39 1.32 2.31", "B 1.35 3.16 0.47 → 1.35 3.18 0.47", "N 2.27 2.26 1.36 → 2.25 2.23 1.35", "N -1.39 2.31 1.40 → -1.42 2.31 1.40", "B 3.20 1.37 0.47 → 3.18 1.35 0.46", "N -1.39 -1.41 -2.31 → -1.37 -1.38 -2.27", "B -2.33 1.40 -1.40 → -2.33 1.37 -1.40", "N 2.32 -1.41 1.40 → 2.35 -1.45 1.42", "B 1.40 -2.34 -1.40 → 1.37 -2.30 -1.36", "B -0.47 3.18 -1.39 → -0.48 3.22 -1.40", "B 3.18 -0.48 -1.35 → 3.19 -0.48 -1.36", "N -1.36 2.26 -2.27 → -1.37 2.26 -2.28", "B -0.46 1.34 -3.17 → -0.46 1.36 -3.19"]}, "run_times": ["r²SCAN single point, in the DFT code, 2 runs (129 atoms): 7 to 8 s each on 16 vCPUs (AMD EPYC).", "HSE06 single point, in the DFT code, 2 runs (129 atoms): 39 s each on 16 vCPUs (Intel Xeon).", "RPA+ single point on r²SCAN's orbitals, in the DFT code, 2 runs (129 atoms): 861 to 920 s each on 32 vCPUs (AMD EPYC).", "RPA+ single point on HSE06's orbitals, in the DFT code, 2 runs (129 atoms): 810 to 1,091 s each on 32 vCPUs (AMD EPYC).", "CCSD(T) within RPA+ single point on HSE06's orbitals, in the DFT code, 2 runs (129 atoms): 2,348 to 2,481 s each on 32 vCPUs (AMD EPYC)."]}